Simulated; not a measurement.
{"formula": "TlAlSiO4", "space_group": "Pnma", "property": "point defect", "of": {"defect": "Tl vacancy"}, "method": {"name": "r²SCAN supercell at one k-point, searched from several starting structures in PBEsol, corrected for its size, and set against HSE06's band edges", "program": "VASP 6.6.1, with our DFT code for the band edges and the permittivity, and pydefect 0.10.1 for the correction", "known_error": "This sort of defect wasn't checked systematically, but donors' levels deeper than 0.1 eV were 0.4 eV from measured ones on average, and anion vacancies' 0.6 eV, and localised holes were up to 0.8 eV too deep; formation energies were 0.5 eV off for Schottky and Frenkel pairs, nearly all in halides, and a like calculation of neutral oxygen vacancies was 0.8 eV off."}, "notes": ["Charges from +1 to −1 were calculated, in a supercell of 56 atoms whose images lie 9.8 Å apart. There, at one mean-value k-point, away from Γ, VASP relaxed eight defect structures with PBEsol, and then, with r²SCAN, the best at each charge that the defect held. A relaxation stops, often at its first step in the second functional, once it is predicted to gain under 4 meV more in the first or 8 meV in the second, and that gain is counted. One that runs out of steps may have up to 50 meV left. The size correction (after Kumagai and Oba) uses a static permittivity of 10 to 23 by axis.", "In such a compound of Tl, HSE06's gap may be too wide as well as too narrow, and the levels' depths err with it. The edges' error also passes into the formation energies of charged states, and of those with a shallow or localised carrier.", "The remaining notes are on the crystal's structure and ground state.", "The gap in r²SCAN is typically 20 to 30% too narrow, by our tests.", "With spin–orbit coupling a gap in r²SCAN is usually too narrow, so it needn't be nearer the real one than the gap without."], "caution": "Some of these results are doubtful; see the notes after them.", "values": {"host_band_gap_eV": 4.82, "stable_charges": [0, -1], "further_charges_may_be_stable": true, "transition_levels": [{"charges": "0/-1", "above_valence_band_eV": 1.29, "below_conduction_band_eV": 3.53, "kind": "hole localised at the defect"}], "formation_energy_with_fermi_level_at_valence_band_top_eV": {"0": 1.93, "-1": 3.22}, "formation_energy_with_fermi_level_in_mid_gap_eV": 0.81, "growth_for_these_energies": {"favours_the_defect": "most", "chemical_potentials_from_elements_at_0_K_eV": {"Tl": -1.01}, "in_equilibrium_with": ["O₂ gas at 1000 K and 1 bar", "solid Al₂O₃ from the Materials Project", "solid TlAlSi₃O₈ from the Materials Project"]}, "opposite_growth": {"chemical_potentials_from_elements_at_0_K_eV": {"Tl": 0.0}, "in_equilibrium_with": ["elemental Tl"], "adds_to_formation_energy_eV": 1.01}, "unpaired_electrons": {"0": 1, "-1": 0}, "capture_of_a_carrier": {"charge_before": 0, "captures": "electron", "zero_phonon_line_eV": 3.53, "relaxation_energy_eV": 1.28, "mean_phonon_energy_meV": 76, "huang_rhys_factor": null, "classical_barrier_to_nonradiative_capture_eV": 0.99, "emission_peak_if_radiative_eV": 2.25, "emission_width_at_300_K_eV": 0.77}}, "structure": {"cell": {"a": 8.198, "b": 5.408, "c": 9.51}, "sites": [["Tl", "4c", 0.009, 0.25, 0.1834], ["Al", "4c", 0.3079, 0.25, 0.9124], ["Si", "4c", 0.2087, 0.25, 0.5731], ["O", "4c", 0.0148, 0.25, 0.562], ["O", "4c", 0.269, 0.25, 0.734], ["O", "8d", 0.2146, 0.5075, 0.9932]], "relaxed_in": "r²SCAN", "starting_structure": "a measured one from the Crystallography Open Database"}, "ground_state": {"method": "r²SCAN", "program": "our DFT code", "energy_above_hull_meV_per_atom": 0, "magnetic_order": "none"}, "notes_on_the_results": {"notes": ["Aligned by the mean electrostatic potential, HSE06's valence-band top lies 0.66 eV below r²SCAN's, and its conduction-band bottom 0.21 eV above r²SCAN's, whose gap is 3.95 eV with the supercell's settings. These values leave out spin–orbit coupling, which narrows the ground state's gap by 0.22 eV. Unless it is said below, a deep level stays put while those edges move, so its depth changes by that edge's shift.", "At the level (0/−1) the hole is localised on a pair of O that were 2.63 Å apart. Its energy is taken from the orbital that it empties, in the distorted cell with that orbital filled, since r²SCAN would spread it out, and moves with the valence-band top from r²SCAN to HSE06. It isn't known whether the defect can turn positive, since no starting structure put a second hole into the first one's distortion.", "At a charge of −1, its 6 nearest O (at first 2.81 to 3.30 Å away) move about 0.05 Å outwards. At a charge of 0 the defect has the localised hole. It is shared by two O, which close from 2.63 to 2.37 Å and hold 45% of its orbital each.", "At a charge of 0 the defect can capture an electron from the conduction-band bottom, which frees 3.53 eV. The atoms then move, by 7.2 amu^½ Å in mass-weighted distance, and give 1.28 eV to phonons, so the emission peaks at 2.25 eV. Of that relaxation, 0.44 eV is the correction for the cell's size, mostly for the ions' polarisation beyond it. The motion and its forces are only those within the cell. By the forces that set off that motion, the phonons' mean energy is 76 meV, and so the Huang–Rhys factor is 17. That makes the band 0.73 eV wide at half its height in the cold, and 0.77 eV at 300 K. The two states' parabolas cross 0.99 eV up, which is the classical barrier to capture without light. Any error in HSE06's gap passes into these energies. Stiff modes rule the phonons' mean energy, and far softer ones the atoms' motion, so that Huang–Rhys factor can't be trusted. In our tests in GaN, this method's emission peaks were 0.15 to 0.9 eV too low.", "At a charge of +1, r²SCAN's own state would be stable. It is left out, since this method can't put a further hole's energy on the same footing as the trapped first one's, so the defect may well turn positive.", "These further numbers aren't settled. A state at a charge of +1 isn't counted, since this method can't put a further, loosely held hole on the same footing as the trapped first one. If it is counted, then by r²SCAN's own states, at +1, 0 and −1, without the trapped one, (+1/0) lies 0.82 eV above the valence-band top.", "By this method a hole also traps itself in the perfect crystal, by at least 1.06 eV, so no more than the rest of its depth binds it to the defect.", "O₂ is taken as no richer than at 1000 K and 1 bar, and all else is at 0 K. With the Fermi level less than 1.60 eV below the conduction-band bottom its energy is below zero, so it would form until it had pushed the Fermi level back.", "The remaining notes are on the crystal's structure and ground state.", "The crystal's relaxation began in space group P2_1/c with 28 atoms in the primitive cell, and ended within 0.03 Å of the higher symmetry of space group Pnma.", "Learned potentials relaxed some other structures of this formula and put them higher, and DFT didn't calculate them, so one may still be lower."]}, "run_times": {"this_property": ["Our DFT code, r²SCAN single point (28 atoms, 24 k-points): 19 s on 4 vCPUs (Intel Xeon).", "Our DFT code, r²SCAN single point (28 atoms, 90 k-points): 19 s on 16 vCPUs (Intel Xeon).", "Our DFT code, HSE06 single point (28 atoms, 18 k-points): 2.0 min on 16 vCPUs (Intel Xeon).", "Our DFT code, r²SCAN single point with band energies (28 atoms, 54 k-points, bands at 4 k-points): 13 s on 16 vCPUs (Intel Xeon).", "Our DFT code, r²SCAN DFPT Γ-point phonons, permittivity and Born charges with their ground state (28 atoms, 24 k-points, further k-points of its own for the field's response): 62 s on 16 vCPUs (AMD EPYC).", "pydefect, finite-size charge corrections, 16 runs: 2 to 3 s each on 4 vCPUs, summing to 39 s.", "Its runs, timed or not, include those on the perfect crystal, and any on an element, but not those behind its hull of competing phases."]}}